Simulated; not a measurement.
{"formula": "SrPdIn5", "space_group": "P4/mmm", "property": "relaxed structure and formation energy", "method": {"name": "r²SCAN", "program": "dft", "known_error": "On alloys and other crystals with few anions or none in our tests, it missed measured formation enthalpies by 0.05 eV per atom and volumes by 1.5% on average. Its competing phases and elements may have used any of our builds. Put on one zero, their energies agreed within 0.13 meV per atom in nine of ten, but about one magnetic run in fifty ended in another state."}, "notes": ["A learned potential took the relaxation's first steps, and DFT finished it. No distortion of lower symmetry was looked for, except any that an order of spins or orbitals brings, so the crystal may be unstable against one.", "The hull is built from a list of measured and predicted phases of these elements, in the same method. Most of those were relaxed by a learned potential and then loosely by DFT, which in a few left the potential's cell as it was.", "In our tests the cohesive energies of 22 transition metals missed by 0.4 eV per atom on average, and a compound carries its elements' errors in proportion.", "The states at the Fermi level are averaged over about 0.1 eV.", "A label such as In1 counts that element's sites, in the structure's order.", "The formation energy is relative to fcc Sr (ferromagnetic in r²SCAN, unlike the real metal; the moments lower that metal by about 8 meV per Sr atom), fcc Pd (ferromagnetic in r²SCAN, unlike the real metal; the moments lower that metal by about 10 meV per Pd atom) and tetragonal In.", "Our list of phases has no other structure of this formula, so none was compared."], "structure": {"cell": {"a": 4.773, "c": 7.674}, "sites": [["Sr", "1a", 0, 0, 0], ["Pd", "1b", 0, 0, 0.5], ["In", "1c", 0.5, 0.5, 0], ["In", "4i", 0, 0.5, 0.3045]], "relaxed_in": "r²SCAN", "before_relaxation": {"source": "a calculated one from the Alexandria database", "space_group": "P4/mmm", "cell": {"a": 4.821, "c": 7.736}, "sites": [["Sr", "1a", 0, 0, 0], ["Pd", "1b", 0, 0, 0.5], ["In", "1c", 0.5, 0.5, 0], ["In", "4i", 0, 0.5, 0.3038]]}}, "values": {"formation_energy_eV_per_atom": -0.45, "energy_above_hull_meV_per_atom": 43, "cohesive_energy_eV_per_atom": 3.01, "band_gap_eV": 0.0, "states_at_fermi_level_per_eV_per_atom": 0.37, "unenhanced_sommerfeld_coefficient_mJ_per_K2_per_mol_of_atoms": 0.88, "density_g_per_cm3": 7.29, "volume_Å3_per_atom": 24.98, "magnetic_order": "none", "dimensions_of_bonding": 3, "is_polar": false, "nearest_neighbours_Å": {"Pd–In": 2.82, "In–In": 3.0, "Sr–In": 3.34}, "neighbours": {"Sr": "12 In (8 at 3.34 and 4 at 3.38 Å)", "Pd": "8 In at 2.82 Å [cube]", "In1": "8 In at 3.34 Å and 4 Sr at 3.38 Å [cuboctahedron]", "In2": "2 Pd at 2.82 Å, 7 In (1 at 3.00, 2 at 3.34 and 4 at 3.38 Å) and 2 Sr at 3.34 Å"}, "shortest_distances_of_other_pairs_Å": {"Sr–Pd": 3.84}, "lowest_mixture_of_other_formulas": [{"formula": "Pd3In7", "space_group": "Im-3m", "share_of_atoms": 0.476, "formation_energy_eV_per_atom": -0.458, "structure_is_from": "the Materials Project"}, {"formula": "SrIn2", "space_group": "P6_3/mmc", "share_of_atoms": 0.286, "formation_energy_eV_per_atom": -0.621, "structure_is_from": "the Materials Project"}, {"formula": "SrIn4", "space_group": "I4/mmm", "share_of_atoms": 0.238, "formation_energy_eV_per_atom": -0.407, "structure_is_from": "the Materials Project"}], "energy_above_that_mixture_meV_per_atom": 43}, "notes_on_the_results": {"notes": ["The relaxed crystal is itself among the listed phases, one from Alexandria.", "No moments survive from a start with parallel spins."]}, "run_times": {"relaxation_and_ground_state": ["The learned potential PET-MAD, first guess at the structure, which DFT may not use (7 atoms): 11 s on 4 vCPUs (Intel Xeon).", "r²SCAN single point, 4 runs (7 atoms): from 6 s (192 k-points, light settings) to 14 s (512 k-points) on 4 vCPUs (AMD EPYC), summing to 39 s.", "r²SCAN relaxation (7 atoms, 216 k-points, 5 steps): 16 s on 4 vCPUs (AMD EPYC).", "r²SCAN relaxation (7 atoms, 512 k-points, 4 steps): 9 s on 16 vCPUs (AMD EPYC).", "r²SCAN single point with band energies (7 atoms, 256 k-points, bands at 144 k-points): 15 s on 4 vCPUs (AMD EPYC).", "Together these used 7.8 vCPU-minutes."]}}